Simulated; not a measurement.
{"formula": "Ba3SnS5", "space_group": "I4/mcm", "property": "effective masses", "method": {"name": "r²SCAN+rVV10 without spin–orbit coupling or phonons, as the bare bands' conductivity masses, averaged over each edge's carriers at 300 K", "program": "The DFT code and BoltzTraP2 26.3.1", "known_error": "In our tests against HSE06 with spin–orbit coupling, r²SCAN's mean masses were 8% off for the electrons of 12 semiconductors and 13% off for the holes of nine, which were mostly too light."}, "notes": ["A carrier's mass is the harmonic mean over directions.", "The distance to the next band is the least at one k-point, among the states within 0.1 eV of the edge.", "Coordinates of k are in the reciprocal axes of the conventional cell.", "The remaining notes are on the crystal's structure and ground state.", "The gap in r²SCAN+rVV10 is typically 20 to 30% too narrow, by our tests."], "structure": {"cell": {"a": 8.392, "c": 14.447}, "sites": [["Ba", "4a", 0, 0, 0.25], ["Ba", "8h", 0.1612, 0.6612, 0], ["Sn", "4b", 0, 0.5, 0.25], ["S", "4c", 0, 0, 0], ["S", "16l", 0.1548, 0.6548, 0.3527]], "relaxed_in": "r²SCAN+rVV10", "starting_structure": "a calculated one from the Materials Project"}, "values": {"electron_mass_mₑ": 0.84, "electron_masses_by_direction_mₑ": {"in the ab plane": 0.81, "along c": 0.89}, "electron_density_of_states_mass_mₑ": 0.79, "effective_density_of_conduction_states_at_300_K_per_cm3": 1.7e+19, "conduction_bottom_at": "zone-boundary point k = (0, 0, 1)", "distance_to_the_next_conduction_band_eV": 0.09, "hole_mass_mₑ": 0.95, "hole_masses_by_direction_mₑ": {"in the ab plane": 1.2, "along c": 0.64}, "hole_density_of_states_mass_mₑ": 0.95, "effective_density_of_valence_states_at_300_K_per_cm3": 2.3e+19, "valence_top_at": "zone-boundary point k = (0, 0, 1)", "distance_to_the_next_valence_band_eV": 0.16}, "ground_state": {"method": "r²SCAN+rVV10", "program": "dft", "energy_above_hull_meV_per_atom": 22, "magnetic_order": "none"}, "run_times": {"this_property": ["r²SCAN+rVV10 single point with band energies, 5 runs (18 atoms, 16 k-points): from 7 s (bands at 18 k-points) to 35 s (bands at 320 k-points) on 16 vCPUs (AMD EPYC), summing to 2.1 min.", "BoltzTraP2, band interpolation and Boltzmann transport (18 atoms, 7 bands, 344 irreducible k-points): 4 s on 4 vCPUs (AMD EPYC).", "Together these used 34 vCPU-minutes."]}}